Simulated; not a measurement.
{"formula": "Cs4AuF", "space_group": "Cmcm", "property": "relaxed structure and formation energy", "method": {"name": "r²SCAN", "program": "our DFT code", "known_error": "On alloys and other crystals with few anions or none in our tests, it missed measured formation enthalpies by 0.05 eV per atom and volumes by 1.5% on average. Its competing phases and elements may have used any of our builds. Put on one zero, their energies agreed within 0.13 meV per atom in nine of ten, but about one magnetic run in fifty ended in another state."}, "notes": ["A learned potential took the relaxation's first steps, and DFT finished it. No distortion of lower symmetry was looked for, except any that an order of spins or orbitals brings, so the crystal may be unstable against one.", "The values with spin–orbit coupling rest on a further run, with no atom moved and the spins started along c. All the others leave it out. In our tests on six compounds, our DFT code and VASP differed by 0.01 eV per atom on average in the coupling's effect on the formation energy.", "The hull is built from a list of measured and predicted phases of these elements, in the same method. Most of those were relaxed by a learned potential and then loosely by DFT, which in a few left the potential's cell as it was.", "In our tests the cohesive energies of 22 transition metals missed by 0.4 eV per atom on average, and a compound carries its elements' errors in proportion.", "The states at the Fermi level are averaged over about 0.1 eV.", "A label such as Cs1 counts that element's sites, in the structure's order.", "The formation energy is relative to bcc Cs, fcc Au and F₂ molecules.", "Our list of phases has no other structure of this formula, so none was compared.", "r²SCAN can give a metal moments that are too large, or that the real one lacks, and can choose the wrong order."], "caution": "Some of these results are doubtful; see the notes after them.", "values": {"formation_energy_eV_per_atom": -1.022, "energy_above_hull_meV_per_atom": 56, "cohesive_energy_eV_per_atom": 2.19, "band_gap_eV": 0.0, "states_at_fermi_level_per_eV_per_atom": 0.49, "unenhanced_sommerfeld_coefficient_mJ_per_K2_per_mol_of_atoms": 1.16, "density_g_per_cm3": 3.02, "volume_Å3_per_atom": 68.5, "magnetic_order": "ferromagnetic", "kind_of_order_is_decided_in_this_method": false, "net_moment_μB_per_formula_unit": 0.61, "formation_energy_with_spin_orbit_eV_per_atom": -1.003, "band_gap_with_spin_orbit_eV": 0.0, "states_at_fermi_level_with_spin_orbit_per_eV_per_atom": 0.48, "dimensions_of_bonding": 3, "is_polar": false, "nearest_neighbours_Å": {"Cs–F": 2.8, "Cs–Au": 3.62}, "neighbours": {"Cs1": "1 F at 2.84 Å and 2 Au at 3.62 and 3.70 Å", "Cs2": "1 F at 2.80 Å and 1 Au at 3.71 Å (F–Cs–Au 151°)", "Au": "6 Cs (2 at 3.62, 2 at 3.70 and 2 at 3.71 Å) [octahedron, angles 78 to 111°]", "F": "4 Cs (2 at 2.80 and 2 at 2.84 Å) [FCs₄ tetrahedron]"}, "lowest_mixture_of_other_formulas": [{"formula": "Cs5Au4", "space_group": "Pnma", "share_of_atoms": 0.375, "formation_energy_eV_per_atom": -0.335, "structure_is_by_analogy": true}, {"formula": "CsF", "space_group": "Fm-3m", "share_of_atoms": 0.333, "formation_energy_eV_per_atom": -2.856, "structure_is_from": "the Materials Project"}, {"formula": "Cs", "share_of_atoms": 0.292}], "energy_above_that_mixture_meV_per_atom": 56}, "structure": {"cell": {"a": 12.02, "b": 12.818, "c": 10.67}, "sites": [["Cs", "8f", 0, 0.1913, 0.0362], ["Cs", "8g", 0.1929, 0.4459, 0.25], ["Au", "4c", 0, 0.9716, 0.25], ["F", "4c", 0, 0.3236, 0.25]], "relaxed_in": "r²SCAN", "before_relaxation": {"source": "a calculated one from the Alexandria database", "space_group": "Cmcm", "cell": {"a": 12.168, "b": 12.667, "c": 10.746}, "sites": [["Cs", "8f", 0, 0.1965, 0.0349], ["Cs", "8g", 0.193, 0.4562, 0.25], ["Au", "4c", 0, 0.9718, 0.25], ["F", "4c", 0, 0.3325, 0.25]]}}, "notes_on_the_results": {"notes": ["A rougher run with slight opposed spins ended close enough in energy to parallel spins that those may not be the lowest, so the kind of order isn't decided."]}, "run_times": {"relaxation_and_ground_state": ["The learned potential PET-MAD, first guess at the structure, which DFT may not use (12 atoms): 19 s on 4 vCPUs (AMD EPYC).", "Our DFT code, r²SCAN single point, 2 runs (12 atoms): 26 s (48 k-points, light settings) and 45 s (16 k-points, spin-polarised) on 4 vCPUs (Intel Xeon).", "Our DFT code, r²SCAN single point, 6 runs (spin-polarised, light settings): from 13 s (12 atoms, 48 k-points) to 98 s (24 atoms, 24 k-points) on 16 vCPUs (Intel Xeon), summing to 5.3 min.", "Our DFT code, r²SCAN relaxation, 3 runs (12 atoms): from 43 s (108 k-points, spin-polarised, 2 steps) to 2.2 min (108 k-points, 6 steps) on 16 vCPUs (Intel Xeon), summing to 4.6 min.", "Our DFT code, r²SCAN single point with band energies (12 atoms, 108 k-points, bands at 55 k-points, spin-polarised): 52 s on 16 vCPUs (Intel Xeon).", "Our DFT code, r²SCAN single point with density of states (12 atoms, 32 k-points, 256-point k-mesh for the density of states, spin-polarised): 39 s on 16 vCPUs (Intel Xeon).", "Our DFT code, r²SCAN+SOC single point with density of states (12 atoms, 32 k-points, 256-point k-mesh for the density of states): 2.9 min on 16 vCPUs (Intel Xeon).", "Together these used 3.9 vCPU-hours."]}}